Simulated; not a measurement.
{"formula": "TaRu3", "space_group": "P-6m2", "property": "electron–phonon coupling and superconductivity", "method": {"name": "Harmonic phonons and their coupling to the electrons by linear response in PBEsol, with spin–orbit coupling, and then the isotropic Eliashberg equations, with an assumed μ* of 0.13, the conventional value (arXiv:cond-mat/9604124), which we take at the phonons' root mean square energy", "program": "dft", "known_error": "In our tests on 11 heavy superconductors it gave 0.4 to 3.4 times the measured transition temperatures, and typically 0.8 times."}, "notes": ["The mesh of phonons stands for a supercell 14 Å wide. The electrons' smearing of 0.4 eV, with which the phonons were calculated, can hide a weak charge-density wave.", "Our own script gets the gap at 0 K, which is Δ and not 2Δ, from the isotropic transition by Mitrović's fit, the coherence length from that gap, and the penetration depth from λ and the plasma energy, as means over directions for a crystal without defects.", "It's in PBEsol since the DFT code's linear response in r²SCAN doesn't take spin–orbit coupling."], "caution": "Some of these results are doubtful; see the notes after them.", "structure": {"cell": {"a": 2.754, "c": 8.909}, "sites": [["Ta", "1a", 0, 0, 0], ["Ru", "1b", 0, 0, 0.5], ["Ru", "2h", "1/3", "2/3", 0.2661]], "relaxed_in": "r²SCAN", "starting_structure": "an ordered model of a disordered alloy, made by putting other elements into a structure from the Materials Project or the Crystallography Open Database and relaxing it with the learned potential PET-OMat"}, "values": {"electron_phonon_coupling_lambda": 0.68, "lambda_by_the_element_that_moves": {"Ta": 0.25, "Ru": 0.42}, "three_lowest_branches_share_of_lambda_percent": 43, "most_strongly_coupled_share_of_the_zone_that_gives_half_of_lambda_percent": 45, "superconducting_temperature_K": 4.0, "superconducting_temperature_at_other_mu_star_K": {"0.10": 5.5, "0.16": 2.7}, "superconducting_temperature_anisotropic_K": 4.3, "superconducting_temperature_by_mcmillans_formula_K": 4.4, "superconducting_temperature_by_allen_and_dynes_formula_K": 4.5, "superconducting_gap_meV": 0.62, "gap_spread_percent": 44, "london_penetration_depth_nm": 42, "coherence_length_nm": 97, "sommerfeld_coefficient_with_phonon_enhancement_mJ_per_K2_per_mol_of_formula_units": 14, "states_of_both_spins_at_fermi_level_per_eV_per_atom": 0.87, "plasma_energy_eV": 6.0, "root_mean_square_fermi_speed_1e6_m_per_s": 0.48, "coupling_weighted_logarithmic_mean_phonon_energy_meV": 16, "coupling_weighted_root_mean_square_phonon_energy_meV": 19, "lambda_times_mean_square_phonon_energy_meV2": 240, "phonon_energy_below_which_half_of_lambda_lies_meV": 18, "highest_phonon_energy_meV": 32}, "ground_state": {"method": "r²SCAN", "program": "dft", "energy_above_hull_meV_per_atom": 311, "magnetic_order": "none"}, "notes_on_the_results": {"notes": ["The values aren't for the structure given, but for the one to which it relaxes again in PBEsol without spin–orbit coupling, where its volume is 1.4% smaller.", "The density of states is averaged over much less than 0.1 eV, and a mean over that range differs from it.", "The anisotropic transition temperature is from equations that let the gap vary over the Fermi surface, and follow the density of states away from the Fermi level. At a quarter of that temperature, the middle 90% of the states at the Fermi level have gaps of 0.48 to 0.77 meV, a spread of 44% of their mean.", "With an eighth of the points on the mesh for the Fermi surface, λ comes out 2% higher, and the transition 0.2 K higher. The full mesh's density of states is within 3% of the converged one. The phonons' own mesh wasn't refined. The phonons were calculated directly at only some of the wavevectors that would double the primitive cell, so an instability there could be missed. They are only interpolated at q = (0.5, 0, 0) and q = (0.5, 0, 0.5) in the reciprocal axes of the cell that is given.", "The remaining notes are on the crystal's structure and ground state.", "Another structure of this formula, one from the Materials Project in space group Pm-3m, lies 246 meV per atom below the crystal."]}, "run_times": {"this_property": ["PBEsol single point (4 atoms, 192 k-points): 5 s on 4 vCPUs (AMD EPYC).", "PBEsol relaxation, 2 runs (4 atoms): 10 s (980 k-points, 6 steps) and 21 s (4,608 k-points, 5 steps) on 4 vCPUs (AMD EPYC).", "PBEsol+SOC DFPT electron–phonon coupling with its ground state, Boltzmann resistivity and Eliashberg equations (4 atoms, 400 k-points, 50-point q-mesh, 10,800-point fine k- and q-mesh): 75 min on 60 vCPUs (Intel Xeon).", "Together these used 75 vCPU-hours."]}}